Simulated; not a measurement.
{"formula": "B2P2N2Br4Cl6", "space_group": "Cmce", "property": "effective masses", "method": {"name": "r²SCAN+rVV10 without spin–orbit coupling or phonons, as the bare bands' conductivity masses, averaged over each edge's carriers at 300 K", "program": "The DFT code and BoltzTraP2 26.3.1"}, "notes": ["A carrier's mass is the harmonic mean over directions.", "The distance to the next band is the least at one k-point, among the states within 0.1 eV of the edge.", "Values are capped at 50 mₑ. A heavier mass is only rough, and the interpolation's noise can make it far too light.", "Coordinates of k are in the reciprocal axes of the conventional cell.", "The remaining notes are on the crystal's structure and ground state.", "In a crystal of molecules, the gap in r²SCAN+rVV10 was typically 35 to 45% narrower than by G₀W₀ in our tests."], "structure": {"cell": {"a": 13.199, "b": 11.894, "c": 10.058}, "sites": [["B", "8d", 0.0823, 0, 0], ["P", "8f", 0, 0.0018, 0.2618], ["N", "8f", 0, 0.0156, 0.1071], ["Br", "16g", 0.17, 0.1373, 0.9714], ["Cl", "8f", 0, 0.1544, 0.667], ["Cl", "16g", 0.1215, 0.0726, 0.3388]], "relaxed_in": "r²SCAN+rVV10", "starting_structure": "a measured one from the Crystallography Open Database"}, "values": {"electron_mass_mₑ": 4.9, "electron_masses_by_direction_mₑ": {"along a": 2.9, "along b": 4.7, "along c": 16}, "electron_density_of_states_mass_mₑ": 5.9, "effective_density_of_conduction_states_at_300_K_per_cm3": 3.6e+20, "conduction_bottom_at": "near k = (1, 0, 0.33)", "distance_to_the_next_conduction_band_eV": 0.0, "hole_mass_mₑ": 9.7, "hole_masses_by_direction_mₑ": {"along b": 5.7, "along a": 7.7, "along c": "over 50"}, "hole_density_of_states_mass_mₑ": 14, "effective_density_of_valence_states_at_300_K_per_cm3": 1.3e+21, "valence_top_at": "Γ", "distance_to_the_next_valence_band_eV": 0.0}, "ground_state": {"method": "r²SCAN+rVV10", "program": "dft", "energy_above_hull_meV_per_atom": 53, "magnetic_order": "none"}, "notes_on_the_results": {"notes": ["Holes, whose edge lies at Γ: 5.72 mₑ along b, 7.65 along a and 390 along c, with a harmonic mean of 9.74. Their density-of-states mass, with all bands and valleys, is 14.1 mₑ. At the edge's own wavevector, the next band lies 0.02 eV lower. Among the states within 0.1 eV of the edge, that vertical distance falls to zero."], "on_the_method": {"known_error": "We have no test on crystals of molecules or on bands as narrow as its electrons' and holes', whose masses depend strongly on the functional, and whose real carriers often hop as small polarons."}}, "run_times": {"this_property": ["r²SCAN+rVV10 single point with band energies, 5 runs (32 atoms, 16 k-points): from 7 s (bands at 18 k-points) to 57 s (bands at 320 k-points) on 16 vCPUs (AMD EPYC), summing to 2.6 min.", "r²SCAN+rVV10 single point with band energies (32 atoms, 16 k-points, bands at 1 k-point): 21 s on 4 vCPUs (Intel Xeon).", "BoltzTraP2, band interpolation and Boltzmann transport (32 atoms, 14 bands, 278 irreducible k-points): 4 s on 4 vCPUs (AMD EPYC).", "Together these used 43 vCPU-minutes."]}}